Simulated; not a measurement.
{"series": "The ions of YCp₃₋ₙ(SH)ₙ, in the gas", "what_changes": "the number of Cp ligands that SH replaces, n", "about": "These values are gathered from the members' own records, and the series may have further members that aren't given here. A pair of members is compared in the methods that have both. The methods disagree on it if two put it in opposite orders, each by more than any stated margin, and it's otherwise too close to tell if one is within that margin. Signs are counted likewise. A percentage is null where the mean size is within the margin. Agreement between methods doesn't show that they're right.", "quantities": [{"quantity": "the vertical ionisation energy, in eV", "methods_and_checks": ["Single points in PySCF, in a triple-zeta basis with diffuse functions (quadruple zeta for CCSD(T)), on ωB97X-D3(BJ) structures, with a shared spin–orbit shift and, unless the value is vertical, zero-point energy. A member may never have been made. The check that follows covers only the members that are marked as within it. On 24 measured vertical ionisation energies of transition metals' compounds (d⁰ and d¹⁰ halides and oxides, metallocenes and two carbonyls), ωB97M-V is off by a mean of 0.22 eV (2.3%), which passes the limit of 5% that was set beforehand, as do its trends."], "members": [{"member": "YCp3", "ωB97M-V": 7.3, "PBE0-D3(BJ)": 6.92, "r²SCAN-D4": 6.78, "B2GP-PLYP-D3(BJ)": 7.02}, {"member": "YCp2(SH)", "ωB97M-V": 8.58, "PBE0-D3(BJ)": 8.26, "r²SCAN-D4": 8.07, "B2GP-PLYP-D3(BJ)": 8.51}, {"member": "Y(SH)3", "ωB97M-V": 9.83, "PBE0-D3(BJ)": 9.22, "r²SCAN-D4": 8.96, "B2GP-PLYP-D3(BJ)": 9.54, "CCSD(T)": 9.84}], "agreement": {"margin": 0.05, "all methods": {"on_each_member's_sign": {"agree": 3, "disagree": 0}, "on_each_pair's_order": {"agree": 3, "disagree": 0}}, "PBE0-D3(BJ) against ωB97M-V": {"on_each_member's_sign": {"agree": 3, "disagree": 0}, "on_each_pair's_order": {"agree": 3, "disagree": 0}, "mean_difference": -0.437, "mean_absolute_difference_as_percent_of_the_mean_size": 5.1, "mean_absolute_difference_in_changes_between_members_as_percent_of_their_mean_size": 11.5}, "r²SCAN-D4 against ωB97M-V": {"on_each_member's_sign": {"agree": 3, "disagree": 0}, "on_each_pair's_order": {"agree": 3, "disagree": 0}, "mean_difference": -0.633, "mean_absolute_difference_as_percent_of_the_mean_size": 7.4, "mean_absolute_difference_in_changes_between_members_as_percent_of_their_mean_size": 14.2}, "B2GP-PLYP-D3(BJ) against ωB97M-V": {"on_each_member's_sign": {"agree": 3, "disagree": 0}, "on_each_pair's_order": {"agree": 3, "disagree": 0}, "mean_difference": -0.213, "mean_absolute_difference_as_percent_of_the_mean_size": 2.5, "mean_absolute_difference_in_changes_between_members_as_percent_of_their_mean_size": 8.7}}}, {"quantity": "the adiabatic ionisation energy, in eV", "methods_and_checks": ["Single points in PySCF, in a triple-zeta basis with diffuse functions (quadruple zeta for CCSD(T)), on ωB97X-D3(BJ) structures, with a shared spin–orbit shift and, unless the value is vertical, zero-point energy. A member may never have been made. Each ion has the lowest form that any start reached. Other isomers weren't searched for, and may lie lower. The check that follows covers only the members that are marked as within it. On 23 measured adiabatic ionisation energies of transition metals' compounds (small oxides, carbonyls, Cp compounds and three monofluorides), ωB97M-V is off by a mean of 0.22 eV (2.9%), which passes the limit of 5% that was set beforehand, as do its trends."], "members": [{"member": "YCp3", "ωB97M-V": 7.17, "PBE0-D3(BJ)": 6.82, "r²SCAN-D4": 6.69, "B2GP-PLYP-D3(BJ)": 6.92}, {"member": "YCp2(SH)", "ωB97M-V": 7.99, "PBE0-D3(BJ)": 7.74, "r²SCAN-D4": 7.69, "B2GP-PLYP-D3(BJ)": 7.88}, {"member": "Y(SH)3", "ωB97M-V": 8.81, "PBE0-D3(BJ)": 8.57, "r²SCAN-D4": 8.52, "B2GP-PLYP-D3(BJ)": 8.74, "CCSD(T)": 8.9}], "agreement": {"margin": 0.05, "all methods": {"on_each_member's_sign": {"agree": 3, "disagree": 0}, "on_each_pair's_order": {"agree": 3, "disagree": 0}}, "PBE0-D3(BJ) against ωB97M-V": {"on_each_member's_sign": {"agree": 3, "disagree": 0}, "on_each_pair's_order": {"agree": 3, "disagree": 0}, "mean_difference": -0.28, "mean_absolute_difference_as_percent_of_the_mean_size": 3.5, "mean_absolute_difference_in_changes_between_members_as_percent_of_their_mean_size": 6.7}, "r²SCAN-D4 against ωB97M-V": {"on_each_member's_sign": {"agree": 3, "disagree": 0}, "on_each_pair's_order": {"agree": 3, "disagree": 0}, "mean_difference": -0.357, "mean_absolute_difference_as_percent_of_the_mean_size": 4.5, "mean_absolute_difference_in_changes_between_members_as_percent_of_their_mean_size": 11.6}, "B2GP-PLYP-D3(BJ) against ωB97M-V": {"on_each_member's_sign": {"agree": 3, "disagree": 0}, "on_each_pair's_order": {"agree": 3, "disagree": 0}, "mean_difference": -0.143, "mean_absolute_difference_as_percent_of_the_mean_size": 1.8, "mean_absolute_difference_in_changes_between_members_as_percent_of_their_mean_size": 11.0}}}, {"quantity": "the adiabatic electron affinity, in eV", "methods_and_checks": ["Single points in PySCF, in a triple-zeta basis with diffuse functions (quadruple zeta for CCSD(T)), on ωB97X-D3(BJ) structures, with a shared spin–orbit shift and, unless the value is vertical, zero-point energy. A member may never have been made. Each ion has the lowest form that any start reached. Other isomers weren't searched for, and may lie lower. The check that follows covers only the members that are marked as within it. On 36 measured adiabatic electron affinities of transition metals' compounds (mostly oxides and carbonyls, with only two halides), ωB97M-V is off by a mean of 0.20 eV (9.8%), which passes the limit of 12% that was set beforehand, as do its trends."], "members": [{"member": "YCp3", "note": "YCp3⁻ holds its electron so weakly that more diffuse functions might bind it markedly more.", "ωB97M-V": 0.25, "PBE0-D3(BJ)": 0.35, "r²SCAN-D4": 0.48, "B2GP-PLYP-D3(BJ)": 0.32}, {"member": "YCp2(SH)", "ωB97M-V": 0.33, "PBE0-D3(BJ)": 0.46, "r²SCAN-D4": 0.56, "B2GP-PLYP-D3(BJ)": 0.41}, {"member": "Y(SH)3", "ωB97M-V": 1.25, "PBE0-D3(BJ)": 1.35, "r²SCAN-D4": 1.4, "B2GP-PLYP-D3(BJ)": 1.32, "CCSD(T)": 1.38}], "agreement": {"margin": 0.05, "all methods": {"on_each_member's_sign": {"agree": 3, "disagree": 0}, "on_each_pair's_order": {"agree": 3, "disagree": 0}}, "PBE0-D3(BJ) against ωB97M-V": {"on_each_member's_sign": {"agree": 3, "disagree": 0}, "on_each_pair's_order": {"agree": 3, "disagree": 0}, "mean_difference": 0.11, "mean_absolute_difference_as_percent_of_the_mean_size": 18.0, "mean_absolute_difference_in_changes_between_members_as_percent_of_their_mean_size": 3.0}, "r²SCAN-D4 against ωB97M-V": {"on_each_member's_sign": {"agree": 3, "disagree": 0}, "on_each_pair's_order": {"agree": 3, "disagree": 0}, "mean_difference": 0.203, "mean_absolute_difference_as_percent_of_the_mean_size": 33.3, "mean_absolute_difference_in_changes_between_members_as_percent_of_their_mean_size": 8.0}, "B2GP-PLYP-D3(BJ) against ωB97M-V": {"on_each_member's_sign": {"agree": 3, "disagree": 0}, "on_each_pair's_order": {"agree": 3, "disagree": 0}, "mean_difference": 0.0733, "mean_absolute_difference_as_percent_of_the_mean_size": 12.0, "mean_absolute_difference_in_changes_between_members_as_percent_of_their_mean_size": 1.0}}}, {"quantity": "the peak of the total cross section for ionisation by electrons, in Å²", "methods_and_checks": ["The binary-encounter-Bethe (BEB) model, on PySCF's Hartree–Fock orbitals with its threshold moved to DFT's ionisation energy, or on G₀W₀'s levels from ωB97X-D3(BJ). Both have core potentials beyond Ne. On 1 measured peak cross section of a transition metal's compound, BEB on Hartree–Fock's levels is off by 0.30 Å² (2.0%), but that is too few to judge."], "members": [{"member": "YCp3", "BEB on Hartree–Fock's levels": 36.7, "BEB on G₀W₀'s levels": 41.9}, {"member": "YCp2(SH)", "BEB on Hartree–Fock's levels": 29.5, "BEB on G₀W₀'s levels": 33.3}, {"member": "Y(SH)3", "BEB on Hartree–Fock's levels": 16.2, "BEB on G₀W₀'s levels": 17.9}], "agreement": {"BEB on G₀W₀'s levels against BEB on Hartree–Fock's levels": {"on_each_member's_sign": {"agree": 3, "disagree": 0}, "on_each_pair's_order": {"agree": 3, "disagree": 0}, "mean_difference": 3.57, "mean_absolute_difference_as_percent_of_the_mean_size": 13.0, "mean_absolute_difference_in_changes_between_members_as_percent_of_their_mean_size": 17.1}}}, {"quantity": "the mean static electronic polarisability, in Å³", "methods_and_checks": ["ωB97M-V without its VV10 term, in PySCF, with all electrons in x2c-TZVPPall and diffuse functions. The polarisability is the electronic part alone, from the dipole in small static fields. The check that follows covers only the members that are marked as within it. On 16 measured polarisabilities (of hydrides, halides, three metallocenes and OsO4), ωB97M-V is off by a mean of 0.31 Å³ (3.6%), which passes the limit of 6% that was set beforehand, as do its trends."], "members": [{"member": "YCp3", "ωB97M-V": 27.9}, {"member": "YCp2(SH)", "ωB97M-V": 24.0}, {"member": "Y(SH)3", "ωB97M-V": 16.3}]}]}